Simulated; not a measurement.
{"formula": "Ca3WO6", "space_group": "P2_1/c", "property": "a calculation that gave no result", "of": {"calculation": "a search for hops corrected by DFT", "settings": {"ion": "O", "by": "vacancy", "directions": 1}}, "method": {"name": "a search for hops corrected by DFT, for the crystal as relaxed in r²SCAN", "program": "UPET 0.3.1, and the DFT code"}, "notes": ["The remaining notes are on the crystal's structure and ground state.", "A real form can lie above another if it is made at high pressure or temperature. DFT can also misrank two forms, as r²SCAN puts rutile above anatase, and hcp Co above bcc.", "In a wide-gap oxide of Ti, V, Nb, Ta, Mo or W, the gap in r²SCAN is typically 0 to 15% below the measured edge of absorption, by our tests."], "caution": "The crystal's structure or ground state is in some doubt; see the notes after the results.", "structure": {"cell": {"a": 5.527, "b": 5.814, "c": 9.693, "beta": 124.47}, "sites": [["Ca", "2a", 0, 0, 0], ["Ca", "4e", 0.2265, 0.0586, 0.7431], ["W", "2d", 0.5, 0, 0.5], ["O", "4e", 0.1658, 0.1755, 0.4496], ["O", "4e", 0.2609, 0.7251, 0.4279], ["O", "4e", 0.3912, 0.0545, 0.2753]], "relaxed_in": "r²SCAN", "starting_structure": "a measured one from the Crystallography Open Database"}, "ground_state": {"method": "r²SCAN", "program": "dft", "energy_above_hull_meV_per_atom": 8, "magnetic_order": "none"}, "notes_on_the_results": {"notes": ["No barrier is given for O by vacancies, since one candidate hop's saddle wasn't reached or wasn't sought, and the learned potential's rough energy halfway along it leaves open that this hop gives a lower path. The search ran in the learned potential PET-MAD, in a supercell of 80 atoms that repeats every 11.1 Å, with the crystal's lattice held. The vacancy is made by removing O²⁻, against a uniform background charge. As the potential relaxes it in this supercell, without DFT, the vacancy is lowest at O2. It is 0.04 eV higher when split, with one O between two empty sites, O1 and O2, that lie 2.74 Å apart (that O has 1 W at 1.87 Å and 3 Ca at 2.45 to 2.57 Å); and 0.12 eV higher at O3. A plain vacancy at O1 isn't stable. In r²SCAN, the split form on O1/O2 is the lowest, and O2 is 0.08 eV higher and O3 is 0.15 eV higher. Energies are counted from the vacancy's lowest form, and the potential's values, in the same supercell, are in brackets. Those values, all of the potential's other figures below and the lengths of the hops come from structures that the potential relaxed and DFT didn't. The potential's figures are counted from its own lowest form, which it puts 0.04 eV below the one that is lowest in r²SCAN. The vacancy's hops calculated in r²SCAN are one from the split form on O1/O2 to O3, in which 2 atoms move together, by 2.71 and 1.32 Å, with its saddle at 0.32 eV (0.41); one from O2 to O3, of 2.71 Å, at 0.32 eV (0.41); one from O2 to O3, of 2.75 Å, at 0.38 eV (0.45); one from O2 to O2, of 3.41 Å, at 1.00 eV (0.99); one from O2 to O2, in which 2 atoms move, but not in step, by 3.04 and 2.74 Å, at 1.12 eV (1.07); one from the split form on O1/O2 to the split form on O1/O2, in which 3 atoms move, but not in step, by 3.04, 1.54 and 1.32 Å, at 1.12 eV (1.07); one from O2 to O2, in which 2 atoms move, but not in step, by 3.04 and 2.70 Å, at 1.12 eV (1.08); one from the split form on O1/O2 to O2, in which 2 atoms move, but not in step, by 3.04 and 1.54 Å, at 1.12 eV (1.07); one from O2 to O3, in which 2 atoms move together, by 3.04 and 2.74 Å, at 1.36 eV (1.35). The potential's own energies, on structures that it relaxed and DFT didn't, give 0.99 eV in this supercell. Taken as they stand, DFT's give a path along b at 1.00 eV. That figure fails a check, so it may be far off, and doesn't count as a value. The potential's own figures are also in doubt, since the top of a hop that may decide the barrier changes from 1.58 to 0.36 eV between supercells of 80 and 320 atoms. So large a fall of the potential's barrier probably isn't an effect of the cell's size. In 16 of 18 such falls that we tested, the saddle had slid off as it was relaxed again in the larger cell. Within one search, any second potential only recalculates the energies, with no atom moved, and its figures aren't given here.", "The remaining notes are on the crystal's structure and ground state.", "The crystal lies 8 meV per atom above another structure of this formula, one from the Materials Project in space group R-3."]}, "run_times": {"this_calculation": ["The learned potential PET-MAD, relaxations and nudged elastic bands for a vacancy's hops, then single points of the smaller cell in PET-OMat (79 atoms, at least 28 paths, minima and saddles relaxed again with 319 atoms): 66 min on 16 vCPUs (AMD EPYC).", "The learned potential PET-MAD, finite-difference Hessian to precondition DFT's steps, 12 runs (79 atoms): 50 to 95 s each on 4 vCPUs, summing to 13 min.", "r²SCAN single point, 24 runs (79 atoms, 1 k-point, charged cell): 22 to 34 s each on 4 vCPUs (AMD EPYC), summing to 11 min.", "Together these used 19 vCPU-hours."]}}